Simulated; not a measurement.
{"formula": "Cs2TcOBr5", "space_group": "I4mm", "property": "effective masses", "method": {"name": "r²SCAN+rVV10 without spin–orbit coupling or phonons, as the bare bands' conductivity masses, averaged over each edge's carriers at 300 K", "program": "The DFT code and BoltzTraP2 26.3.1"}, "notes": ["A carrier's mass is the harmonic mean over directions.", "The distance to the next band is the least at one k-point, among the states within 0.1 eV of the edge.", "Values are capped at 50 mₑ. A heavier mass is only rough, and the interpolation's noise can make it far too light.", "Coordinates of k are in the reciprocal axes of the conventional cell."], "caution": "Some of these results are doubtful; see the notes after them.", "values": {"electron_mass_mₑ": 8.0, "electron_masses_by_direction_mₑ": {"in the ab plane": 10, "along c": 5.4}, "electron_density_of_states_mass_mₑ": 10, "effective_density_of_conduction_states_at_300_K_per_cm3": 8.1e+20, "conduction_bottom_at": "zone-boundary point k = (0.5, 0.5, 0)", "distance_to_the_next_conduction_band_eV": 0.0, "hole_mass_mₑ": 2.8, "hole_masses_by_direction_mₑ": {"in the ab plane": 1.9, "along c": "over 50"}, "hole_density_of_states_mass_mₑ": 5.9, "effective_density_of_valence_states_at_300_K_per_cm3": 3.6e+20, "valence_top_at": "zone-boundary point k = (0.5, 0.5, 0)", "distance_to_the_next_valence_band_eV": 0.5}, "structure": {"cell": {"a": 7.528, "c": 10.268}, "sites": [["Cs", "4b", 0, 0.5, 0], ["Tc", "2a", 0, 0, 0.2254], ["O", "2a", 0, 0, 0.0648], ["Br", "2a", 0, 0, 0.4887], ["Br", "8c", 0.2372, 0.2372, 0.2497]], "relaxed_in": "r²SCAN+rVV10", "starting_structure": "a calculated one from the Alexandria database"}, "ground_state": {"method": "r²SCAN+rVV10", "program": "dft", "energy_above_hull_meV_per_atom": 87, "magnetic_order": "none"}, "notes_on_the_results": {"notes": ["Holes, whose edge lies at the zone-boundary point k = (0.5, 0.5, 0): 1.90 mₑ in the ab plane and 200 along c, with a harmonic mean of 2.84. Their density-of-states mass, with all bands and valleys, is 5.87 mₑ. At the edge's own wavevector, the next band lies 0.62 eV lower. Among the states within 0.1 eV of the edge, that vertical distance falls to about 0.50 eV.", "The gap of these bands, 0.79 eV, is well under HSE06's with spin–orbit coupling, 2.12, so their edges may be other states than the real ones, or have other shapes.", "The remaining notes are on the crystal's structure and ground state.", "At its size, the gap in r²SCAN+rVV10 is typically 20 to 40% too narrow, by our tests, and can be under half the real one."], "on_the_method": {"known_error": "We have no test on bands as narrow as its electrons', whose masses depend strongly on the functional, and whose real carriers often hop as small polarons."}}, "run_times": {"this_property": ["r²SCAN+rVV10 single point with band energies, 2 runs (9 atoms, 75 k-points): 26 s (bands at 27 k-points) and 28 s (bands at 43 k-points) on 4 vCPUs (Intel Xeon).", "r²SCAN+rVV10 single point with band energies, 3 runs (9 atoms, 75 k-points): from 20 s (bands at 140 k-points) to 40 s (bands at 320 k-points) on 16 vCPUs (Intel Xeon), summing to 89 s.", "BoltzTraP2, band interpolation and Boltzmann transport (9 atoms, 3 bands, 182 irreducible k-points): 3 s on 4 vCPUs (AMD EPYC).", "Together these used 28 vCPU-minutes."]}}